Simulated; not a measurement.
{"formula": "LaY2Mg3RhIr2", "space_group": "Amm2", "property": "Bader charges", "method": {"name": "r²SCAN, with Bader's analysis of the density", "program": "our DFT code", "known_error": "In our tests on over 100 crystals, our DFT code's and VASP's mean charges of an element differed by 0.01 e in the median, and by about 0.3 e at most, in perchlorates, where our DFT code's match a calculation with all the electrons."}, "notes": ["A Bader charge is not an oxidation state: in a salt it's usually smaller, and in an alloy it also counts how the atoms share the space.", "Our own script averages the atoms' charges, and gives any maximum of the density on a bond between two like atoms of a non-metal or metalloid to those atoms.", "Electrons between the atoms, as in an electride, count as an atom's unless the density has a maximum there.", "The values leave out spin–orbit coupling."], "values": {"mean_charges_e": {"La": 1.28, "Y": 1.63, "Mg": 1.42, "Rh": -3.33, "Ir": -2.74}, "mean_basin_volumes_Å3": {"La": 22.1, "Y": 16.2, "Mg": 7.1, "Rh": 40.9, "Ir": 36.7}}, "structure": {"cell": {"a": 4.088, "b": 12.667, "c": 7.343}, "sites": [["La", "2a", 0, 0, 0], ["Y", "4d", 0, 0.2063, 0.3755], ["Mg", "2b", 0.5, 0, 0.3458], ["Mg", "4e", 0.5, 0.1233, 0.6988], ["Rh", "2a", 0, 0, 0.5775], ["Ir", "4e", 0.5, 0.1698, 0.0799]], "relaxed_in": "r²SCAN", "starting_structure": "a calculated one from the Open Quantum Materials Database"}, "ground_state": {"method": "r²SCAN", "program": "our DFT code", "energy_above_hull_meV_per_atom": 13, "magnetic_order": "none"}, "run_times": {"this_property": ["Our DFT code, r²SCAN single point with Bader charges (9 atoms, 448 k-points): 46 s on 4 vCPUs (AMD EPYC)."]}}